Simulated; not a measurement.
{"formula": "Ca3PdSn3Bi2", "space_group": "P-62m", "property": "orbital make-up of the electronic states", "method": {"name": "r²SCAN+rVV10, with Löwdin's projections of the states", "program": "our DFT code", "known_error": "In our tests on 61 crystals, our DFT code and VASP agreed within 0.05 eV on a centre and 1 point on a share nine times in ten, but another choice of orbitals often changes a share by 10 to 60% of itself, and typically moves a centre by 0.1 eV, or by 0.3 for an early metal's d and 0.7 for a metal's p."}, "notes": ["Our DFT code projects the states on free atoms' orbitals, made orthogonal by Löwdin's method, and our own script averages over energy, so counts and shares are approximate.", "A shell's centre is the mean energy of the middle 80% of its filled states, over all its element's atoms, and its marks are the means around their 10% and 90% points. Its count includes its share of the bonds, so a formally empty shell has one too.", "Energies are from the Fermi level, and states are counted down to −12 eV, or −17 for Sn 5s, Sn 5p, Bi 6s and Bi 6p. A shell may have gaps between its marks, so its centre is a mean and needn't be a level. Weight in a distant band can pull a mark far out, and the centre too.", "Densities of states are of both spins, and are converged to about 5%, except beside narrow peaks and in dips. Those at the Fermi level are averaged over about 0.1 eV, so beside a steep edge they take in its tail.", "The rest of the states lies in shells that aren't named, such as most elements' outer s, or in no orbital, as between the atoms. Most metals' empty p shells aren't projected on, so their neighbours' counts and shares take in part of that weight.", "The empty d shell of Ca is projected on for the shares, and not for the counts.", "The d shell of Ca is wide enough to take in part of the neighbours' states, so its weight at the Fermi level can be too high.", "These states are calculated without spin–orbit coupling, which would split Bi 6p and Sn 5p."], "structure": {"cell": {"a": 8.045, "c": 4.402}, "sites": [["Ca", "3f", 0.3852, 0, 0], ["Pd", "1a", 0, 0, 0], ["Sn", "3g", 0.7758, 0, 0.5], ["Bi", "2d", "1/3", "2/3", 0.5]], "relaxed_in": "r²SCAN+rVV10", "starting_structure": "a calculated one from the Alexandria database"}, "values": {"filled_shells": {"Pd 4d": {"electrons_per_atom": 9.4, "centre_eV": -3.44, "lower_mark_eV": -4.6, "upper_mark_eV": -2.2}, "Sn 5s": {"electrons_per_atom": 1.6, "centre_eV": -7.09, "lower_mark_eV": -9.9, "upper_mark_eV": -1.7}, "Sn 5p": {"electrons_per_atom": 2.9, "centre_eV": -2.89, "lower_mark_eV": null, "upper_mark_eV": -0.6}, "Bi 6s": {"electrons_per_atom": 1.8, "centre_eV": -11.19, "lower_mark_eV": -11.8, "upper_mark_eV": -6.5}, "Bi 6p": {"electrons_per_atom": 4.1, "centre_eV": -2.68, "lower_mark_eV": -5.3, "upper_mark_eV": -1.0}}, "states_at_the_fermi_level_per_eV_per_atom": 0.42, "mean_states_per_eV_per_atom_in_ranges_from_the_fermi_level": {"−1.5 to 0 eV": 0.41, "−0.3 to 0 eV": 0.4, "0 to 0.3 eV": 0.46, "0 to 1.5 eV": 0.44}, "shares_at_the_fermi_level_percent": {"Sn 5p": 38, "Ca 3d": 20, "Bi 6p": 17, "Sn 5s": 8, "Pd 4d": 7, "Bi 6s": 2, "the rest": 7}, "states_at_the_fermi_level_per_eV_per_atom_of_its_element": {"Ca 3d": 0.25, "Pd 4d": 0.28, "Sn 5s": 0.099, "Sn 5p": 0.48, "Bi 6s": 0.042, "Bi 6p": 0.32}}, "ground_state": {"method": "r²SCAN+rVV10", "program": "our DFT code", "energy_above_hull_meV_per_atom": 57, "magnetic_order": "none"}, "notes_on_the_results": {"notes": ["Part of Sn 5p lies far down, among the s bands, which pull its lower mark down to −7.0 eV, so that isn't given as a value.", "Within 1.5 eV of the Fermi level the density of states, per eV and atom and averaged over about 0.1 eV, is highest (0.64) at +1.30 eV. Within 1.5 eV of the Fermi level it is lowest (0.28) at −0.75 eV."]}, "run_times": {"this_property": ["Our DFT code, r²SCAN+rVV10 single point with density of states, 2 runs (9 atoms, 200 k-points, 1,500-point k-mesh for the density of states): 32 to 33 s each on 16 vCPUs (AMD EPYC).", "Of these, the runs added for the analysis of the shells (methods run: r²SCAN+rVV10) used 8.8 vCPU-minutes.", "Of these, the runs added for the analysis of the Fermi level (methods run: r²SCAN+rVV10) used 8.5 vCPU-minutes.", "A calculation may also rest on runs that weren't added for it."]}}